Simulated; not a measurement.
{"formula": "MgZrCr", "space_group": "P4/nmm", "property": "altermagnetism and spin splitting", "method": {"name": "r²SCAN", "program": "dft", "known_error": "Its classing of a given order agreed with a second analysis for all 137 antiferromagnets in our tests, so it is as sure as the calculated order and structure."}, "notes": ["In the calculated order, spins are opposed in all of the Cr–Cr pairs at 2.54 Å and in none at 3.04 Å. The real crystal's pattern can be another.", "The remaining notes are on the crystal's structure and ground state.", "r²SCAN puts the magnetic metals Cr, Fe and Co too low in energy beside many of their compounds, so one that has been made can seem unstable, most of all where that element is among its competing phases.", "r²SCAN can give a metal moments that are too large, or that the real one lacks, and can choose the wrong order.", "r²SCAN's large moments on Cr made several metals' volumes over 5% too large in our tests."], "values": {"is_altermagnet": false, "largest_spin_moment_within_a_sphere_μB": 2.54}, "structure": {"origin_choice": 2, "cell": {"a": 3.035, "c": 12.827}, "sites": [["Mg", "2c", 0.25, 0.25, 0.096], ["Zr", "2c", 0.25, 0.25, 0.7039], ["Cr", "2c", 0.25, 0.25, 0.4471]], "relaxed_in": "r²SCAN", "starting_structure": "a calculated one from the Alexandria database"}, "ground_state": {"method": "r²SCAN", "program": "dft", "energy_above_hull_meV_per_atom": 76, "magnetic_order": "antiferromagnetic"}, "notes_on_the_results": {"notes": ["It isn't an altermagnet, since a translation takes one spin's atoms to the other's, which makes the two spins' bands the same at every k-point. None of the orders that were searched is one."]}}